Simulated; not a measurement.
{"material": "amorphous SiO₂/largely crystalline HfO₂ with an oxide layer of Ta, at 3.6×10¹⁴ cations/cm²", "family": "thinner and thicker dipole layers between amorphous silica and largely crystalline hafnia", "design": {"dopant": "Ta", "codopant": null, "share": 50, "cations": 4}, "added_cations_1e14_per_cm2": {"Ta": 3.63}, "method": "Learned potentials made this structure. NEP89 quenched the two films, and PET-MAD relaxed them, and then, with every mass set to 25 u, melted the middle of the stack at 5000 K, held it at 3200 K for 4.5 ps, cooled it to 1400 K in 9 ps and then to 100 K, and relaxed it. r²SCAN at 500 eV (PAW, Γ point, dipole correction) then relaxed it for up to 12 steps, towards 0.12 eV/Å. Atoms tagged 0 stayed where the potentials put them, and those tagged 2 moved as one body. The undoped stacks' and crystalline oxides' values were calculated beforehand in the DFT code, with the same PAW files. A threshold shift is the vacuum step of a blank, which is the same stack with a layer of HfO₂, less this stack's. The blank's layer has as many cations as this one. What HSE06 adds to the blank is taken from a blank with eight. No cell was tested for whether bonds still join the silica to the hafnia.", "check_against_measurements": "At this dose the method failed its check. With La, Al and Y, mean shifts from the blank were 0.165 V off, where predicting no shift gives 0.166, though the three came out in the measured order. From the stack with no layer, which wasn't the check's zero, they were 0.05 V off. The measured values were interpolated or scaled from other doses, and the other elements and quantities are unchecked at this one. Measured with Ta alone, in other stacks: about +0.1 V from a cap of unknown dose (Sato et al., VLSI Symposium 2008).", "limits": "There is no silicon channel, gate metal or fixed charge, and the layer was put at the interface by hand. The potentials have no explicit long-range electrostatics. PET-MAD's energies favour large dipoles more than r²SCAN's do, so it probably exaggerates differences between layers. The slab's free faces can set its gap. The melt's height is fixed by an assumed volume for each oxide, which the added thickness mostly repeats.", "note": "This is one small glass. Its step scatters from glass to glass by 0.6 to 1.2 V, depending on the layer, so only the mean of many is a prediction. A state's shares are as the DFT code divides it among the atoms, and another division would give other shares.", "zero_of_the_shifts": "The blank only adds HfO₂ to HfO₂, which should shift nothing, yet its vacuum step lies 0.21 ± 0.05 V from that of the stack with no layer, for an unknown cause. So the zero of these shifts is unsure by about that much, and those from the blank were mostly more negative than the measured ones.", "threshold_shift_of_all_cells_V": {"mean": -0.264, "standard_error": 0.068, "cells": 128, "mean_from_the_stack_with_no_layer": -0.051}, "r2SCAN": {"vacuum_step_hafnia_less_silica_eV": -1.363, "slab_gap_eV": 4.048, "highest_filled_state_shares": {"O": 0.95, "Si": 0.01, "Hf": 0.04, "Ta": 0.0}, "lowest_empty_state_shares": {"O": 0.38, "Si": 0.0, "Hf": 0.21, "Ta": 0.41}, "threshold_shift_V": -0.308, "largest_force_left_eV_per_angstrom": 0.805, "dopants": {"Ta": {"effective_coordination_number": 5.05, "oxygen_bond_angstrom": 1.93, "share_of_its_oxygens_on_Si": 0.21, "share_of_its_oxygens_on_Hf": 0.68}}, "Si_O_Si_bridges": 44, "oxygens_on_one_Si": 8, "O_O_bonds": 0}, "structure_from_the_learned_potentials": {"cell_angstrom": [10.5, 10.5, 28.0], "elements": "O Si O O O O O O O O O O O Si Si Si O O Si Si O O O O Si Si O Si Si O Si O Si O O O O Si O Si Si O O O Si O O O O O Si O O O O O O O Si O Si O Si O O Si Si Si Si O O O Hf O O Hf Hf O O O O O O O O O O O O Hf O O O Hf O Hf O O O O O O Hf O Hf O O Hf Hf Hf O O Hf O O O Hf Hf O O O O Hf O Hf Hf O Hf O Hf O Hf O O Hf Hf O O O Hf O O O Hf O O Ta O O O O Ta O Ta O O O Ta", "tags": "01100111000100001100110111110001100100111000001010010110000111100011001111121122222111212221111211212221112211212222112211212122112221122211121211111111111111", "positions_angstrom": [[9.02, 7.674, 6.077], [8.034, 9.948, 12.315], [3.38, 7.498, 10.573], [6.569, 7.898, 8.687], [5.704, 0.952, 7.729], [1.68, 8.337, 12.391], [6.593, 10.034, 13.073], [2.488, 1.926, 9.463], [7.184, 9.766, 6.139], [5.627, 4.313, 5.511], [6.888, 3.154, 7.396], [10.125, 10.037, 15.294], [9.786, 10.264, 6.037], [10.114, 6.482, 6.415], [3.222, 9.884, 6.357], [6.782, 3.162, 5.767], [8.972, 8.976, 13.237], [0.969, 2.914, 11.355], [4.653, 4.762, 6.777], [9.652, 3.538, 6.052], [5.596, 5.991, 10.361], [1.142, 6.41, 10.785], [3.261, 10.345, 7.909], [5.696, 2.752, 9.763], [6.065, 5.541, 11.857], [2.419, 6.353, 9.827], [2.177, 9.907, 10.27], [9.327, 8.652, 14.82], [9.175, 4.836, 8.674], [6.327, 1.685, 5.277], [5.993, 0.391, 6.205], [7.734, 9.549, 10.738], [2.858, 8.856, 11.364], [0.166, 2.249, 5.91], [3.303, 5.57, 6.352], [9.937, 6.565, 12.466], [5.41, 5.811, 7.743], [2.508, 6.942, 6.769], [4.037, 9.602, 12.212], [5.156, 2.788, 11.289], [7.964, 8.556, 9.447], [2.224, 7.022, 8.362], [3.272, 8.268, 6.277], [9.987, 6.098, 8.007], [8.67, 9.215, 6.568], [1.891, 0.118, 5.736], [8.869, 7.402, 10.147], [4.352, 3.371, 7.613], [5.401, 1.314, 11.81], [10.084, 5.055, 5.605], [0.534, 0.724, 6.439], [9.561, 4.812, 10.285], [1.067, 7.062, 6.058], [10.174, 4.671, 15.232], [6.008, 3.926, 12.037], [8.748, 9.251, 8.189], [8.274, 3.358, 5.196], [9.363, 3.619, 7.635], [5.638, 2.512, 8.202], [3.594, 3.154, 11.48], [5.085, 0.179, 12.913], [1.722, 5.874, 13.47], [9.032, 6.146, 11.177], [4.597, 10.316, 5.637], [0.81, 0.624, 8.069], [6.348, 6.304, 8.942], [2.351, 3.21, 10.456], [1.045, 6.813, 12.36], [2.168, 0.381, 8.959], [7.698, 5.417, 8.938], [8.949, 0.859, 12.199], [2.56, 4.689, 9.72], [0.335, 1.126, 16.138], [4.498, 0.879, 14.249], [7.273, 8.934, 19.112], [2.02, 0.82, 22.372], [4.16, 2.014, 15.871], [9.06, 1.491, 17.15], [3.769, 7.219, 22.803], [3.769, 10.026, 22.744], [7.268, 10.028, 22.752], [7.271, 1.97, 22.802], [3.77, 4.777, 22.749], [5.632, 0.983, 16.819], [5.142, 6.157, 13.066], [6.946, 5.294, 14.718], [9.01, 4.823, 20.796], [5.51, 8.755, 17.216], [9.018, 7.545, 20.988], [9.019, 0.823, 22.374], [5.518, 10.071, 20.79], [3.832, 0.883, 18.741], [0.06, 7.594, 15.403], [5.508, 10.291, 18.609], [7.234, 3.582, 19.121], [2.02, 6.071, 22.376], [7.981, 8.049, 15.488], [5.423, 3.505, 17.079], [9.008, 10.072, 20.79], [7.213, 0.959, 18.83], [7.267, 4.779, 22.757], [5.518, 4.823, 20.795], [5.521, 0.822, 22.376], [2.163, 4.139, 16.596], [5.451, 4.854, 18.569], [3.749, 3.652, 19.183], [3.769, 1.967, 22.802], [0.27, 3.408, 21.276], [8.848, 4.917, 18.686], [2.134, 4.651, 18.53], [2.017, 4.819, 20.794], [7.56, 2.487, 15.18], [3.771, 8.657, 21.273], [2.02, 2.292, 20.984], [5.52, 7.544, 20.99], [2.017, 10.068, 20.789], [2.264, 10.277, 18.691], [7.345, 7.703, 17.42], [0.267, 10.027, 22.742], [0.27, 7.219, 22.802], [0.354, 1.991, 14.214], [0.416, 8.745, 19.18], [0.27, 8.656, 21.272], [0.502, 0.65, 18.248], [7.27, 3.413, 21.279], [9.011, 0.038, 18.714], [7.271, 7.221, 22.804], [3.77, 3.408, 21.276], [3.756, 6.078, 18.586], [7.156, 2.347, 17.27], [0.271, 1.968, 22.801], [9.018, 6.073, 22.379], [5.522, 2.295, 20.99], [9.369, 6.67, 17.836], [3.838, 7.59, 17.32], [5.521, 6.072, 22.38], [9.02, 2.296, 20.988], [0.268, 4.777, 22.747], [3.783, 8.813, 19.12], [1.372, 5.616, 15.432], [9.101, 9.079, 17.406], [2.019, 7.542, 20.986], [8.282, 4.167, 16.906], [7.269, 8.662, 21.276], [2.09, 8.877, 17.134], [4.319, 3.862, 14.778], [4.995, 5.548, 14.899], [1.403, 6.4, 17.474], [5.591, 6.279, 16.715], [0.221, 4.019, 19.041], [3.416, 6.593, 15.5], [0.275, 7.974, 17.438], [8.977, 3.645, 13.036], [10.114, 2.306, 12.586], [7.613, 5.946, 11.93], [2.36, 1.244, 16.321], [7.099, 6.129, 18.749], [8.356, 4.125, 14.928]]}, "structure_after_r2SCAN": {"cell_angstrom": [10.5, 10.5, 28.0], "elements": "O Si O O O O O O O O O O O Si Si Si O O Si Si O O O O Si Si O Si Si O Si O Si O O O O Si O Si Si O O O Si O O O O O Si O O O O O O O Si O Si O Si O O Si Si Si Si O O O Hf O O Hf Hf O O O O O O O O O O O O Hf O O O Hf O Hf O O O O O O Hf O Hf O O Hf Hf Hf O O Hf O O O Hf Hf O O O O Hf O Hf Hf O Hf O Hf O Hf O O Hf Hf O O O Hf O O O Hf O O Ta O O O O Ta O Ta O O O Ta", "tags": "01100111000100001100110111110001100100111000001010010110000111100011001111121122222111212221111211212221112211212222112211212122112221122211121211111111111111", "positions_angstrom": [[9.02, 7.674, 6.077], [7.953, 10.0, 12.139], [3.375, 7.469, 10.569], [6.569, 7.898, 8.687], [5.704, 0.952, 7.729], [1.674, 8.311, 12.373], [6.569, 10.105, 12.996], [2.614, 1.913, 9.379], [7.184, 9.766, 6.139], [5.627, 4.313, 5.511], [6.888, 3.154, 7.396], [9.997, 10.136, 14.869], [9.786, 10.264, 6.037], [10.114, 6.482, 6.415], [3.222, 9.884, 6.357], [6.782, 3.162, 5.767], [8.914, 8.944, 12.896], [1.01, 2.851, 11.109], [4.653, 4.762, 6.777], [9.652, 3.538, 6.052], [5.592, 5.939, 10.346], [1.075, 6.486, 10.677], [3.261, 10.345, 7.909], [5.769, 2.814, 9.74], [6.111, 5.467, 11.818], [2.403, 6.356, 9.806], [2.144, 9.909, 10.27], [9.288, 8.692, 14.471], [9.175, 4.836, 8.674], [6.327, 1.685, 5.277], [5.993, 0.391, 6.205], [7.579, 9.616, 10.598], [2.84, 8.83, 11.336], [0.166, 2.249, 5.91], [3.303, 5.57, 6.352], [9.96, 6.524, 12.454], [5.41, 5.811, 7.743], [2.508, 6.942, 6.769], [4.031, 9.55, 12.169], [5.181, 2.781, 11.241], [7.935, 8.566, 9.418], [2.224, 7.022, 8.362], [3.272, 8.268, 6.277], [9.987, 6.098, 8.007], [8.67, 9.215, 6.568], [1.891, 0.118, 5.736], [8.856, 7.456, 10.163], [4.352, 3.371, 7.613], [5.31, 1.255, 11.639], [10.084, 5.055, 5.605], [0.534, 0.724, 6.439], [9.588, 4.832, 10.261], [1.067, 7.062, 6.058], [10.466, 4.47, 14.939], [6.082, 3.843, 12.047], [8.748, 9.251, 8.189], [8.274, 3.358, 5.196], [9.363, 3.619, 7.635], [5.638, 2.512, 8.202], [3.634, 3.215, 11.389], [5.038, 0.178, 12.808], [1.861, 5.718, 13.151], [9.059, 6.165, 11.143], [4.597, 10.316, 5.637], [0.81, 0.624, 8.069], [6.348, 6.304, 8.942], [2.418, 3.213, 10.337], [1.055, 6.787, 12.281], [2.168, 0.381, 8.959], [7.698, 5.417, 8.938], [8.896, 0.87, 12.005], [2.562, 4.712, 9.656], [0.322, 1.087, 15.786], [4.381, 0.922, 14.077], [7.386, 8.865, 18.684], [2.13, 0.69, 21.912], [3.915, 2.013, 15.697], [9.078, 1.408, 16.793], [3.879, 7.089, 22.344], [3.879, 9.896, 22.284], [7.378, 9.898, 22.292], [7.381, 1.84, 22.343], [3.879, 4.647, 22.29], [5.564, 1.146, 16.512], [5.192, 6.026, 13.035], [7.113, 5.195, 14.475], [9.119, 4.694, 20.336], [5.63, 8.787, 16.774], [9.128, 7.415, 20.528], [9.128, 0.693, 21.914], [5.628, 9.942, 20.331], [3.815, 0.756, 18.34], [0.045, 7.711, 14.982], [5.537, 10.27, 18.198], [7.274, 3.49, 18.639], [2.13, 5.941, 21.917], [7.958, 8.043, 15.119], [5.548, 3.753, 16.393], [9.118, 9.942, 20.33], [7.258, 0.88, 18.372], [7.377, 4.649, 22.298], [5.628, 4.693, 20.335], [5.63, 0.692, 21.916], [2.399, 3.479, 16.403], [5.574, 4.861, 18.181], [3.947, 3.538, 18.725], [3.879, 1.837, 22.342], [0.38, 3.278, 20.816], [8.959, 4.828, 18.279], [2.256, 4.486, 18.166], [2.127, 4.689, 20.334], [7.8, 2.441, 14.746], [3.881, 8.527, 20.813], [2.13, 2.163, 20.525], [5.629, 7.414, 20.531], [2.127, 9.938, 20.329], [2.264, 10.1, 18.138], [7.468, 7.642, 17.034], [0.377, 9.897, 22.282], [0.38, 7.089, 22.342], [0.539, 1.956, 13.888], [0.627, 8.474, 18.671], [0.38, 8.526, 20.812], [0.494, 0.526, 17.925], [7.379, 3.283, 20.819], [9.032, -0.091, 18.288], [7.381, 7.091, 22.345], [3.88, 3.278, 20.816], [3.81, 5.985, 18.169], [7.238, 2.295, 16.814], [0.381, 1.838, 22.341], [9.128, 5.943, 21.92], [5.632, 2.165, 20.53], [9.434, 6.504, 17.334], [4.02, 7.546, 16.923], [5.63, 5.942, 21.92], [9.129, 2.166, 20.528], [0.378, 4.647, 22.287], [3.894, 8.709, 18.669], [1.906, 4.939, 15.008], [9.276, 8.94, 17.009], [2.129, 7.412, 20.527], [8.457, 4.037, 16.534], [7.379, 8.532, 20.816], [2.225, 8.569, 16.64], [3.941, 3.809, 14.459], [5.154, 5.241, 14.805], [1.435, 5.968, 16.844], [5.757, 6.304, 16.447], [0.325, 3.896, 18.636], [3.578, 6.303, 15.277], [0.408, 7.691, 16.887], [9.169, 3.682, 12.711], [10.17, 2.234, 12.304], [7.644, 5.909, 11.872], [2.307, 0.802, 16.089], [7.248, 6.058, 18.425], [8.588, 4.098, 14.579]]}, "run_times": ["melt and quench of 2 cells with the learned potential PET-MAD, 64 runs (158 atoms): 1,997 to 5,531 s each on 4 vCPUs (AMD EPYC, Intel Xeon).", "r²SCAN relaxation, 128 runs (158 atoms): 118 to 1,079 s each on 16 vCPUs (AMD EPYC, Intel Xeon).", "HSE06 single point, 4 runs (158 atoms): 459 to 984 s each on 16 vCPUs (AMD EPYC, Intel Xeon)."]}